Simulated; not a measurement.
{"formula": "RhSbSe", "space_group": "P2_13", "property": "piezoelectric response", "method": {"name": "r²SCAN, from the Berry phases and stresses of strained cells, the Born charges and the vibrations at Γ, at 0 K", "program": "dft", "known_error": "In our tests of r²SCAN on three crystals like wurtzite, d₃₃ was 2 to 20% from the measured one, and a soft crystal's coefficients, or those whose electrons' and atoms' parts largely cancel, can be much further off."}, "notes": ["The coefficients are the independent ones of one domain, in Voigt's notation, with x along a and y in the plane of a and b. e is for a held strain, and d for a free crystal.", "The values leave out spin–orbit coupling."], "caution": "The crystal's structure or ground state is in some doubt; see the notes after the results.", "values": {"largest_longitudinal_e_C_per_m2": 0.17, "largest_longitudinal_d_pC_per_N": 1.3, "largest_shear_d_pC_per_N": 2.3, "size_of_hydrostatic_d_pC_per_N": 0.0, "largest_longitudinal_g_mV_m_per_N": 5.9, "largest_thickness_coupling_k2_percent": 0.1, "largest_shear_thickness_coupling_k2_percent": 0.1, "largest_clamped_film_e31f_C_per_m2": 0.18, "largest_harvesting_figure_GPa": 0.1, "e_C_per_m2": {"e14": -0.14}, "d_pC_per_N": {"d14": -2.3}, "elastic_constants_GPa": {"C11": 249, "C12": 59.9, "C44": 64.3}}, "structure": {"cell": {"a": 6.224}, "sites": [["Rh", "4a", 0.2539, 0.2539, 0.2539], ["Sb", "4a", 0.6271, 0.6271, 0.6271], ["Se", "4a", 0.8713, 0.8713, 0.8713]], "relaxed_in": "r²SCAN", "starting_structure": "a calculated one from the Materials Project"}, "ground_state": {"method": "r²SCAN", "program": "dft", "energy_above_hull_meV_per_atom": 0, "magnetic_order": "none"}, "notes_on_the_results": {"notes": ["The longitudinal e is largest in size along [111], at −0.17 C/m². Of that, +0.01 comes from the electrons with the atoms held, and −0.18 from the atoms' shifts, to which the vibration at 173 cm⁻¹ (63% Se, 19% Sb and 18% Rh, by kinetic energy) gives −0.25.", "A plate's most nearly longitudinal thickness vibration has a coupling k² of up to 0.1%, with the plate's normal along [111]. Along it, the static permittivity with the cell held is 24.9, and the stiffness against stretching is 209 GPa. A shear thickness vibration's k² is up to 0.1%, with the normal along (x, y, z) = (0.71, 0.00, 0.71). Its motion is along (x, y, z) = (0.00, 1.00, 0.00), with an e of 0.14 C/m² in size and a stiffness at zero field of 64.3 GPa. The static permittivity along that normal is 24.9.", "In a film that its substrate holds in the plane, the transverse coefficient e₃₁,f, which is the charge on its faces for a stretch in the plane, is up to 0.18 C/m² in size, with the film's normal along (x, y, z) = (0.40, 0.40, 0.83). With that normal, e₃₁,f is +0.18 C/m² for a stretch along (x, y, z) = (0.71, −0.71, 0.00), against +0.04 for one across that. Of the +0.18, −0.02 comes from the electrons with the atoms held, and +0.20 from the atoms' shifts, to which the vibration at 173 cm⁻¹ (63% Se, 19% Sb and 18% Rh, by kinetic energy) gives +0.26. The harvesting figure e₃₁,f²/ε is up to 0.1 GPa, with the normal along (x, y, z) = (0.40, 0.40, 0.83), where the film's relative permittivity is 25.0.", "In size, the largest longitudinal d is 1.3 pC/N, along [111]. The largest voltage coefficient g of a plate with electrodes on its faces, which is d over the free crystal's permittivity, both along its normal, is 5.9 mV m/N, along [111]. The largest shear coefficient of any cut is 2.3 pC/N in size, with the field along [001], and the shear in the plane normal to the field. The crystal isn't polar, so an equal pressure on all sides gives no polarisation.", "The remaining notes are on the crystal's structure and ground state.", "Without spin–orbit coupling, a narrow gap in r²SCAN of a compound of Sb, Te, Hg or Tl can be too wide as well as too narrow."]}, "run_times": {"this_property": ["r²SCAN DFPT Γ-point phonons, permittivity and Born charges with their ground state (12 atoms, 5×5×5 k-mesh, further k-points of its own for the field's response): 73 s on 16 vCPUs (AMD EPYC).", "r²SCAN single point with Berry-phase polarisation (12 atoms, 6×6×6 k-mesh): 69 s on 4 vCPUs (AMD EPYC).", "r²SCAN single point with Berry-phase polarisation, 2 runs (12 atoms, 6×6×6 k-mesh): 60 s to 2.0 min each on 16 vCPUs (AMD EPYC).", "Together these used 72 vCPU-minutes."]}}